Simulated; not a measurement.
{"formula": "Ba3Ru2O7", "space_group": "I4/mmm", "property": "magnetic ground state among collinear orders", "method": {"name": "r²SCAN", "program": "dft", "known_error": "On oxides and halides that come out as metals without a U in our tests, it told rightly whether a magnet has a net moment or is an antiferromagnet in 25 of 44, and gave moments to 32 of 38 that have no magnetic order. Its competing phases and elements may have used one too. Put on one zero, their energies agreed within 0.13 meV per atom in nine of ten, but about one magnetic run in fifty ended in another state."}, "notes": ["The moments are spins alone, and a site's is that within a sphere whose radius is about 0.4 of its atom's shortest bond. That holds only a third to three quarters of a 4d or 5d ion's spin.", "A label such as O1 counts that element's sites, in the structure's order.", "Without a U, r²SCAN can turn an insulating oxide or halide with moments into a metal.", "r²SCAN can give a metal moments that are too large, or that the real one lacks, and can choose the wrong order."], "caution": "Some of these results are doubtful; see the notes after them.", "structure": {"cell": {"a": 4.032, "c": 21.226}, "sites": [["Ba", "2a", 0, 0, 0], ["Ba", "4e", 0, 0, 0.1833], ["Ru", "4e", 0, 0, 0.4051], ["O", "2b", 0, 0, 0.5], ["O", "4e", 0, 0, 0.3112], ["O", "8g", 0, 0.5, 0.095]], "relaxed_in": "r²SCAN", "starting_structure": "a calculated one, made by putting other elements into a structure from the Materials Project or the Crystallography Open Database and relaxing it with the learned potential PET-OMat"}, "values": {"magnetic_order": "ferromagnetic", "kind_of_order_is_decided_in_this_method": false, "net_moment_μB_per_formula_unit": 4.14, "magnetisation_T": 0.28, "site_moments_μB": {"Ru": 1.14, "O1": 0.26, "O2": 0.08, "O3": 0.16}, "spin_polarisation_at_fermi_level_percent": -77, "list_of_orders": [{"order": "parallel spins", "energy_meV_per_magnetic_atom": 0}, {"order": "spins opposed in none of the Ru–Ru pairs at 4.03 Å and all at 7.17 Å", "energy_meV_per_magnetic_atom": 0.7}, {"order": "spins opposed in 3/10 of the Ru–Ru pairs at 4.03 Å and 3/4 at 7.17 Å", "energy_meV_per_magnetic_atom": 62}, {"order": "spins opposed in 2/5 of the Ru–Ru pairs at 4.03 Å and half at 7.17 Å", "energy_meV_per_magnetic_atom": 72}, {"order": "spins opposed in all of the Ru–Ru pairs at 4.03 Å and half at 7.17 Å (0.8 μB on Ru)", "energy_meV_per_magnetic_atom": 212}]}, "ground_state": {"method": "r²SCAN", "program": "dft", "energy_above_hull_meV_per_atom": 10}, "notes_on_the_results": {"notes": ["By their coarse meshes of k-points, the list's energies can be several meV off.", "The polarisation is averaged over about 0.1 eV, and is negative since it favours the minority spin.", "The magnetic order is undecided, since the lowest states are too close to rank with confidence. One of them has opposed spins and no net moment, and the values are for another. The pairs that O bridges at over 140° are Ru–O–Ru at 4.03 Å (180°).", "This is the lowest state found from ten collinear starts. The list's distances and energies, per Ru, are from rougher runs with fewer k-points, on the structure relaxed from parallel spins. With the two compared states relaxed and with the full k-points, the best other state lies 0.7 meV per Ru higher. The list leaves out further states, from +85 up.", "The ground state leaves out spin–orbit coupling, which is strong on Ru, and can change or remove the moments, and with them the order and any gap."]}}